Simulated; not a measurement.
{"formula": "Mg3ZnO4", "space_group": "Cmmm", "property": "effective masses", "method": {"name": "r²SCAN without spin–orbit coupling or phonons, as the bare bands' conductivity masses, averaged over each edge's carriers at 300 K", "program": "The DFT code and BoltzTraP2 26.3.1", "known_error": "We have no test on bands as narrow as its holes', whose masses depend strongly on the functional, and whose real carriers often hop as small polarons, while in our tests the electrons' masses of 12 semiconductors were 8% off HSE06's."}, "notes": ["A carrier's mass is the harmonic mean over directions.", "The distance to the next band is the least at one k-point, among the states within 0.1 eV of the edge.", "Coordinates of k are in the reciprocal axes of the conventional cell.", "The remaining notes are on the crystal's structure and ground state.", "The gap in r²SCAN is typically 20 to 30% too narrow, by our tests."], "caution": "Some of these results are doubtful; see the notes after them.", "values": {"electron_mass_mₑ": 0.34, "electron_masses_by_direction_mₑ": {"along a": 0.33, "along c": 0.34, "along b": 0.34}, "electron_density_of_states_mass_mₑ": 0.33, "effective_density_of_conduction_states_at_300_K_per_cm3": 4.8e+18, "conduction_bottom_at": "Γ", "distance_to_the_next_conduction_band_eV": 3.59, "hole_mass_mₑ": 3.4, "hole_masses_by_direction_mₑ": {"along a": 2.3, "along c": 4.2, "along b": 4.7}, "hole_density_of_states_mass_mₑ": 18, "effective_density_of_valence_states_at_300_K_per_cm3": 1.9e+21, "valence_top_at": "zone-boundary point k = (0, 1, 0.5)", "distance_to_the_next_valence_band_eV": 0.0}, "structure": {"cell": {"a": 5.965, "b": 8.44, "c": 2.987}, "sites": [["Mg", "2a", 0, 0, 0], ["Mg", "4f", 0.25, 0.25, 0.5], ["Zn", "2b", 0.5, 0, 0], ["O", "4h", 0.2452, 0, 0.5], ["O", "4i", 0, 0.2473, 0]], "relaxed_in": "r²SCAN", "starting_structure": "a calculated one from the Alexandria database"}, "ground_state": {"method": "r²SCAN", "program": "dft", "energy_above_hull_meV_per_atom": 24, "magnetic_order": "none"}, "notes_on_the_results": {"notes": ["HSE06 puts the valence top at zone-boundary point k = (0.5, 0.5, 0), so the holes' masses may differ from these."]}, "run_times": {"this_property": ["r²SCAN single point with band energies, 5 runs (8 atoms, 120 k-points): from 7 s (bands at 288 k-points) to 10 s (bands at 320 k-points) on 4 vCPUs (AMD EPYC), summing to 42 s.", "BoltzTraP2, band interpolation and Boltzmann transport (8 atoms, 6 bands, 628 irreducible k-points): 9 s on 4 vCPUs (AMD EPYC).", "Together these used 3.4 vCPU-minutes."]}}